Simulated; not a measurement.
{"formula": "BaGaON", "space_group": "Pca2_1", "property": "infrared spectrum", "method": {"name": "r²SCAN, from the harmonic vibrations at Γ and the Born charges", "program": "dft", "known_error": "In our tests of r²SCAN on 200 measured infrared and Raman lines of 41 crystals, half of the frequencies were within 1.6% and nine in ten within 7%, soft ones worst, but no intensity was compared with a measurement."}, "notes": ["By symmetry, the optical modes are 12A2, seen in Raman spectra alone; and 11A1 + 11B1 + 11B2, seen in both Raman and infrared spectra.", "Only a few kinds of bond are examined in naming a mode's motion, so it may also stretch others.", "The lines are at their harmonic, transverse frequencies. Stability away from Γ wasn't calculated. Intensities are areas, averaged over directions and for a mole of the formula as it's written. A relative one has the largest as 100, and is null where symmetry forbids the line. Brackets give the direction of the field that is absorbed. Only the main shares of the kinetic energy are given.", "The remaining notes are on the crystal's structure and ground state.", "The gap in r²SCAN is typically 20 to 30% too narrow, by our tests."], "caution": "Some of these results are doubtful; see the notes after them.", "structure": {"cell": {"a": 6.046, "b": 7.736, "c": 5.535}, "sites": [["Ba", "4a", 0.0428, 0.1783, 0], ["Ga", "4a", 0.0909, 0.5874, 0.0031], ["O", "4a", 0.0372, 0.8357, 0.0093], ["N", "4a", 0.1438, 0.5227, 0.6744]], "relaxed_in": "r²SCAN", "starting_structure": "a calculated one from the Open Quantum Materials Database"}, "values": {"infrared_active_lines": 33, "strongest_line_cm-1": 608, "its_intensity_km_per_mol": 597, "total_intensity_km_per_mol": 3246, "highest_polar_longitudinal_frequency_cm-1": 747, "lines": [{"frequency_cm-1": 52, "symmetry": "B1 (∥ a)", "relative_intensity": 3, "raman_active": true, "kinetic_energy": "Ba 67%, Ga 22%"}, {"frequency_cm-1": 56, "symmetry": "A2", "relative_intensity": null, "raman_active": true, "kinetic_energy": "Ba 94%"}, {"frequency_cm-1": 59, "symmetry": "A1 (∥ c)", "relative_intensity": 0, "raman_active": true, "kinetic_energy": "Ba 82%"}, {"frequency_cm-1": 60, "symmetry": "B1 (∥ a)", "relative_intensity": 21, "raman_active": true, "kinetic_energy": "O 43%, Ba 31%, Ga 15%"}, {"frequency_cm-1": 76, "symmetry": "B2 (∥ b)", "relative_intensity": 2, "raman_active": true, "kinetic_energy": "Ba 90%"}, {"frequency_cm-1": 78, "symmetry": "B2 (∥ b)", "relative_intensity": 0, "raman_active": true, "kinetic_energy": "Ba 94%"}, {"frequency_cm-1": 79, "symmetry": "A2", "relative_intensity": null, "raman_active": true, "kinetic_energy": "Ba 83%"}, {"frequency_cm-1": 101, "symmetry": "A1 (∥ c)", "relative_intensity": 14, "raman_active": true, "kinetic_energy": "Ba 44%, Ga 43%"}, {"frequency_cm-1": 102, "symmetry": "A2", "relative_intensity": null, "raman_active": true, "kinetic_energy": "Ba 94%"}, {"frequency_cm-1": 108, "symmetry": "A1 (∥ c)", "relative_intensity": 0, "raman_active": true, "kinetic_energy": "O 38%, Ga 26%, Ba 24%"}, {"frequency_cm-1": 111, "symmetry": "B1 (∥ a)", "relative_intensity": 0, "raman_active": true, "kinetic_energy": "Ba 95%"}, {"frequency_cm-1": 122, "symmetry": "A1 (∥ c)", "relative_intensity": 0, "raman_active": true, "kinetic_energy": "Ba 64%, Ga 21%"}, {"frequency_cm-1": 155, "symmetry": "A2", "relative_intensity": null, "raman_active": true, "kinetic_energy": "O 79%, Ga 18%"}, {"frequency_cm-1": 157, "symmetry": "B1 (∥ a)", "relative_intensity": 0, "raman_active": true, "kinetic_energy": "Ba 41%, O 22%, N 19%"}, {"frequency_cm-1": 159, "symmetry": "B2 (∥ b)", "relative_intensity": 38, "raman_active": true, "kinetic_energy": "Ba 44%, Ga 31%, N 15%"}, {"frequency_cm-1": 163, "symmetry": "A2", "relative_intensity": null, "raman_active": true, "kinetic_energy": "O 45%, Ga 22%, Ba 18%"}, {"frequency_cm-1": 179, "symmetry": "B2 (∥ b)", "relative_intensity": 0, "raman_active": true, "kinetic_energy": "O 50%, Ga 41%"}, {"frequency_cm-1": 185, "symmetry": "A1 (∥ c)", "relative_intensity": 4, "raman_active": true, "kinetic_energy": "N 30%, Ga 29%, O 22%"}, {"frequency_cm-1": 214, "symmetry": "B1 (∥ a)", "relative_intensity": 15, "raman_active": true, "kinetic_energy": "Ga 61%, O 27%"}, {"frequency_cm-1": 217, "symmetry": "A2", "relative_intensity": null, "raman_active": true, "kinetic_energy": "Ga 75%"}, {"frequency_cm-1": 218, "symmetry": "A1 (∥ c)", "relative_intensity": 19, "raman_active": true, "kinetic_energy": "O 58%, Ga 38%"}, {"frequency_cm-1": 227, "symmetry": "B2 (∥ b)", "relative_intensity": 0, "raman_active": true, "kinetic_energy": "O 70%, Ga 24%"}, {"frequency_cm-1": 239, "symmetry": "B2 (∥ b)", "relative_intensity": 0, "raman_active": true, "kinetic_energy": "O 51%, Ga 46%"}, {"frequency_cm-1": 241, "symmetry": "A1 (∥ c)", "relative_intensity": 21, "raman_active": true, "kinetic_energy": "Ga 58%, O 37%"}, {"frequency_cm-1": 245, "symmetry": "B1 (∥ a)", "relative_intensity": 2, "raman_active": true, "kinetic_energy": "O 75%, Ga 24%"}, {"frequency_cm-1": 249, "symmetry": "A2", "relative_intensity": null, "raman_active": true, "kinetic_energy": "Ga 63%, O 22%"}, {"frequency_cm-1": 281, "symmetry": "A2", "relative_intensity": null, "raman_active": true, "kinetic_energy": "Ga 75%"}, {"frequency_cm-1": 283, "symmetry": "B1 (∥ a)", "relative_intensity": 28, "raman_active": true, "kinetic_energy": "N 58%, Ga 24%, O 18%"}, {"frequency_cm-1": 307, "symmetry": "A1 (∥ c)", "relative_intensity": 23, "raman_active": true, "kinetic_energy": "N 51%, O 24%, Ga 21%"}, {"frequency_cm-1": 309, "symmetry": "B2 (∥ b)", "relative_intensity": 15, "raman_active": true, "kinetic_energy": "Ga 71%"}, {"frequency_cm-1": 318, "symmetry": "A2", "relative_intensity": null, "raman_active": true, "kinetic_energy": "N 57%, O 26%, Ga 16%"}, {"frequency_cm-1": 342, "symmetry": "B1 (∥ a)", "relative_intensity": 0, "raman_active": true, "kinetic_energy": "Ga 81%, O 16%"}, {"frequency_cm-1": 362, "symmetry": "B2 (∥ b)", "relative_intensity": 71, "raman_active": true, "kinetic_energy": "N 48%, Ga 38%"}, {"frequency_cm-1": 454, "symmetry": "B2 (∥ b)", "relative_intensity": 57, "raman_active": true, "kinetic_energy": "O 73%, N 23%", "motion": "stretches Ga–O"}, {"frequency_cm-1": 458, "symmetry": "A2", "relative_intensity": null, "raman_active": true, "kinetic_energy": "O 91%", "motion": "stretches Ga–O"}, {"frequency_cm-1": 459, "symmetry": "B1 (∥ a)", "relative_intensity": 0, "raman_active": true, "kinetic_energy": "O 88%", "motion": "stretches Ga–O"}, {"frequency_cm-1": 505, "symmetry": "A1 (∥ c)", "relative_intensity": 0, "raman_active": true, "kinetic_energy": "O 88%", "motion": "stretches Ga–O"}, {"frequency_cm-1": 608, "symmetry": "B1 (∥ a)", "relative_intensity": 100, "raman_active": true, "kinetic_energy": "N 86%", "motion": "stretches Ga–N"}, {"frequency_cm-1": 611, "symmetry": "A1 (∥ c)", "relative_intensity": 84, "raman_active": true, "kinetic_energy": "N 87%", "motion": "stretches Ga–N"}, {"frequency_cm-1": 651, "symmetry": "A1 (∥ c)", "relative_intensity": 22, "raman_active": true, "kinetic_energy": "N 89%", "motion": "stretches Ga–N"}, {"frequency_cm-1": 662, "symmetry": "B2 (∥ b)", "relative_intensity": 1, "raman_active": true, "kinetic_energy": "N 92%", "motion": "stretches Ga–N"}, {"frequency_cm-1": 700, "symmetry": "A2", "relative_intensity": null, "raman_active": true, "kinetic_energy": "N 95%", "motion": "stretches Ga–N"}, {"frequency_cm-1": 738, "symmetry": "A2", "relative_intensity": null, "raman_active": true, "kinetic_energy": "N 95%", "motion": "stretches Ga–N"}, {"frequency_cm-1": 740, "symmetry": "B1 (∥ a)", "relative_intensity": 0, "raman_active": true, "kinetic_energy": "N 98%", "motion": "stretches Ga–N"}, {"frequency_cm-1": 743, "symmetry": "B2 (∥ b)", "relative_intensity": 4, "raman_active": true, "kinetic_energy": "N 94%", "motion": "stretches Ga–N"}]}, "ground_state": {"method": "r²SCAN", "program": "dft", "energy_above_hull_meV_per_atom": 68, "magnetic_order": "none"}, "notes_on_the_results": {"notes": ["The second strongest line, at 611 cm⁻¹, is 84% as strong as the strongest, so a small error could make them change places.", "The Born charges, as means over directions and each element's atoms, are 2.77 for Ba, 2.50 for Ga, −2.59 for O and −2.68 for N. A line's dipole needn't follow from the mean Born charges, since their principal values run from −3.32 to −2.06 for O and from −3.04 to −2.09 for N."]}, "run_times": {"this_property": ["r²SCAN DFPT Γ-point phonons, permittivity and Born charges with their ground state (16 atoms, 72 k-points, further k-points of its own for the field's response): 2.2 min on 16 vCPUs (Intel Xeon)."]}}